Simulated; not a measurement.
{"formula": "La2TiPd3As4", "space_group": "P-4m2", "property": "Bader charges", "method": {"name": "r²SCAN, with Bader's analysis of the density", "program": "our DFT code", "known_error": "In our tests on over 100 crystals, our DFT code's and VASP's mean charges of an element differed by 0.01 e in the median, and by about 0.3 e at most, in perchlorates, where our DFT code's match a calculation with all the electrons."}, "notes": ["Sites are numbered by element in the order of the structure's list, and are given only where an element's atoms differ by 0.05 e or more.", "A Bader charge is not an oxidation state: in a salt it's usually smaller, and in an alloy it also counts how the atoms share the space.", "Our own script averages the atoms' charges, and gives any maximum of the density on a bond between two like atoms of a non-metal or metalloid to those atoms.", "Electrons between the atoms, as in an electride, count as an atom's unless the density has a maximum there.", "The remaining notes are on the crystal's structure and ground state.", "r²SCAN can give a metal moments that are too large, or that the real one lacks, and can choose the wrong order."], "caution": "The crystal's structure or ground state is in some doubt; see the notes after the results.", "values": {"mean_charges_e": {"La": 1.61, "Ti": 1.24, "Pd": -0.54, "As": -0.71}, "charges_of_unlike_sites_e": {"Pd1": -0.59, "Pd2": -0.51, "As1": -0.36, "As2": -0.36, "As3": -1.06}, "mean_basin_volumes_Å3": {"La": 22.2, "Ti": 12.7, "Pd": 19.5, "As": 21.3}}, "structure": {"cell": {"a": 4.416, "c": 10.293}, "sites": [["La", "2g", 0, 0.5, 0.2679], ["Ti", "1a", 0, 0, 0], ["Pd", "1b", 0.5, 0.5, 0], ["Pd", "2g", 0, 0.5, 0.6198], ["As", "1c", 0.5, 0.5, 0.5], ["As", "1d", 0, 0, 0.5], ["As", "2g", 0, 0.5, 0.865]], "relaxed_in": "r²SCAN", "starting_structure": "a calculated one from the Alexandria database"}, "ground_state": {"method": "r²SCAN", "program": "our DFT code", "energy_above_hull_meV_per_atom": 111, "magnetic_order": "ferromagnetic", "kind_of_order_is_decided_in_this_method": false}, "notes_on_the_results": {"notes": ["The remaining notes are on the crystal's structure and ground state.", "The magnetic order is undecided, since the lowest states are too close to rank with confidence."]}, "run_times": {"this_property": ["Our DFT code, r²SCAN single point with Bader charges (10 atoms, 512 k-points, spin-polarised): 67 s on 16 vCPUs (Intel Xeon)."]}}